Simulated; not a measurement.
{"formula": "HfNiGe", "space_group": "F-43m", "property": "Raman spectrum", "method": {"name": "harmonic modes at Γ, from force constants, Born charges and Raman tensors by perturbation theory in r²SCAN, with Placzek's formula for a powder's areas at 532 nm and 300 K, off resonance", "program": "The DFT code, with our own scripts for the modes, their symmetries and their areas", "known_error": "In our tests on 40 insulators, half of 110 measured Raman lines were met within 1.4%, and nine in ten within 7%; the line of largest area was the one that is measured strongest in 8 of 10 crystals (whose spectra we took from memory), and no efficiency was set against a measured one."}, "notes": ["Strongest means of largest area. Widths aren't calculated, and a narrow line may stand taller.", "Only a few kinds of bond are examined in naming a mode's motion, so it may also stretch others.", "Stability away from Γ wasn't calculated.", "The values leave out spin–orbit coupling.", "The remaining notes are on the crystal's structure and ground state.", "In an intermetallic compound, boride, carbide or silicide of a transition metal, the gap in r²SCAN can be too wide as well as too narrow."], "caution": "Some of these results are doubtful; see the notes after them.", "structure": {"cell": {"a": 5.818}, "sites": [["Hf", "4a", 0, 0, 0], ["Ni", "4c", 0.25, 0.25, 0.25], ["Ge", "4b", 0.5, 0.5, 0.5]], "relaxed_in": "r²SCAN", "starting_structure": "a calculated one from the Open Quantum Materials Database"}, "values": {"lines_allowed_by_symmetry": 2, "strongest_line_cm-1": 198, "strongest_line_percent_of_area": 55, "strongest_line_efficiency_1e-9_per_cm_per_sr": 2500, "total_efficiency_1e-9_per_cm_per_sr": 4500, "lines": [{"frequency_cm-1": 198, "symmetry": "T2", "area_percent_of_strongest": 100, "kinetic_energy_and_motion": "Ge 65%, Hf 34%"}, {"frequency_cm-1": 246, "symmetry": "T2", "area_percent_of_strongest": 80, "kinetic_energy_and_motion": "Ni 80%; stretches Ni–Ge"}], "optical_modes_by_where_symmetry_allows_them": {"Raman and infrared": "2T2"}, "mean_electronic_permittivity": 17.65}, "ground_state": {"method": "r²SCAN", "program": "dft", "energy_above_hull_meV_per_atom": 0, "magnetic_order": "none"}, "notes_on_the_results": {"notes": ["The line at 246 cm⁻¹ is 80% as strong as the strongest, so a small error could make them change places.", "With a least direct gap of only 1.54 eV in r²SCAN, the Raman strengths are rough, and in our test a gap of 1.2 eV gave ZnO the wrong strongest line. They grow fast as a gap narrows, so any error in the gap shows in them, and a laser of 2.33 eV that is near the real gap, or above it, gives other strengths, by resonance.", "Polar modes are given at their transverse frequencies, with only the Raman area that is scattered within about 15 cm⁻¹ of those. Their longitudinal and oblique waves scatter at other frequencies, up to 274 cm⁻¹, and are left out of the lines, the total and the shares."]}, "run_times": {"this_property": ["r²SCAN DFPT Γ-point phonons, permittivity and Born charges with their ground state (3 atoms, 7×7×7 k-mesh, further k-points of its own for the field's response): 24 s on 4 vCPUs (Intel Xeon).", "r²SCAN DFPT Raman tensors and χ⁽²⁾ with their ground state (3 atoms, 6×6×6 k-mesh, 9×9×9 k-mesh for the density and further k-points of its own for the field's response): 31 s on 16 vCPUs (Intel Xeon).", "Together these used 9.9 vCPU-minutes."]}}